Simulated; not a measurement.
{"formula": "TlDyS2", "space_group": "R-3m", "property": "band gap", "method": {"name": "HSE06, without phonons or spin–orbit coupling, but for the values that name the coupling", "program": "our DFT code", "known_error": "In our tests on six semiconductors with 4f electrons in the core, HSE06's gap was narrower than the measured one, mostly an edge of absorption, by 0.35 eV on average and by up to 0.6."}, "notes": ["Real 4f levels can lie within the gap, and absorb light below it.", "Coordinates of k are in the reciprocal axes of the conventional cell.", "The remaining notes are on the crystal's structure and ground state.", "Dy is calculated as trivalent, with its 4f electrons held in the core, so their moment and levels are left out. Its PAW file is pslibrary's, regenerated with an added f projector that was set by agreement with VASP.", "The ground state's values with spin–orbit coupling are our DFT code's without it, plus the changes that VASP finds in r²SCAN, since our DFT code can't add it with our PAW files that hold 4f electrons in the core."], "caution": "The crystal's structure or ground state is in some doubt; see the notes after the results.", "values": {"band_gap_eV": 2.05, "gap_type": "indirect", "valence_top_at": "zone-boundary point k = (0, 0, 1.5)", "conduction_bottom_at": "zone-boundary point k = (0, 0.5, 1)", "least_direct_gap_eV": 3.2, "least_direct_gap_at": "zone-boundary point k = (0, 0, 1.5)", "band_gap_with_spin_orbit_eV": 1.93, "least_direct_gap_with_spin_orbit_eV": 3.13}, "structure": {"cell": {"a": 3.984, "c": 22.374}, "sites": [["Tl", "3a", 0, 0, 0], ["Dy", "3b", 0, 0, 0.5], ["S", "6c", 0, 0, 0.2333]], "relaxed_in": "r²SCAN+rVV10", "starting_structure": "a calculated one from the Materials Project"}, "ground_state": {"method": "r²SCAN+rVV10", "program": "our DFT code", "energy_above_hull_meV_per_atom": 0, "band_gap_eV": 1.72, "band_gap_with_spin_orbit_eV": 1.6, "magnetic_order_without_4f_moments": "none"}, "notes_on_the_results": {"notes": ["The gap with spin–orbit coupling is HSE06's, less the 0.12 eV that the coupling takes from the gap in VASP's r²SCAN on this structure. That is only an estimate, and may be too wide, since VASP's band edges weren't searched for. The least direct gap with it is estimated in the same way. The coupling can't be added in our DFT code, since our PAW files with 4f electrons in the core are only scalar-relativistic.", "The remaining notes are on the crystal's structure and ground state.", "The ground state's band edges weren't searched for again with spin–orbit coupling, so its gap with that may be too wide."]}, "run_times": {"this_property": ["Our DFT code, HSE06 single point with band energies, 2 runs (4 atoms, 100 k-points): 20 s (bands at 2 k-points) and 25 s (bands at 1 k-point) on 16 vCPUs (AMD EPYC)."]}}